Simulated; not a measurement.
{"series": "Loss of a proton from Ce(IV) with 1 × L, at a net charge of +1", "what_changes": "the ligand L", "about": "These values are gathered from the members' own records, and the series may have further members that aren't given here. A pair of members is compared in the methods that have both. The methods disagree on it if two put it in opposite orders, each by more than any stated margin, and it's otherwise too close to tell if one is within that margin. Signs are counted likewise. A percentage is null where the mean size is within the margin. Agreement between methods doesn't show that they're right.", "quantities": [{"quantity": "pKa, with 12 outer waters", "methods_and_checks": ["Single points in def2-TZVPD and SMD water, with any CCSD(T) in a local approximation (DLPNO) and near its basis limit, on B3LYP-D4's structures and vibrations of the lowest forms that a learned potential proposed, at 25 °C. Any CCSD(T) has ωB97M-V's outer waters. All methods share their arrangements, which scatter by about 6 kJ/mol a solute, so small differences between members may be chance. Against 183 pKa values of complexes and oxoacids that were measured, or follow from measured constants, ωB97M-V's values with 12 outer waters were 1.6 powers of ten off on average (26% of their mean size), with a mean error of −0.3. The other methods' average misses were: PBE0-D3(BJ) 2.2, r²SCAN-D4 2.6, CCSD(T) 2.1 (on 81). Between like-charged cases that differ only in the ion or the ligand, the 1548 changes were off by 55% of their measured mean size, and 90% of the 1221 of a power of ten or more had the right sign. Within one oxidation state, the 563 changes were off by 80% of their measured mean size, and 85% of the 362 of a power of ten or more had the right sign. The check of ωB97M-V, whose marks were 2 powers of ten, 50% and 85%, was missed. "], "members": [{"member": "1-hydroxyethane-1,1-diphosphonate", "note": "[Ce(C₂H₆O₇P₂)(OH)(H₂O)₅]⁺ ⇌ [Ce(C₂H₅O₇P₂)(OH)(H₂O)₄] + H₂O + H⁺.", "ωB97M-V": -1.3, "PBE0-D3(BJ)": -3.5, "r²SCAN-D4": -4.7}, {"member": "citrate", "note": "[Ce(C₆H₅O₇)(H₂O)₅]⁺ ⇌ [Ce(C₆H₅O₇)(OH)(H₂O)₄] + H⁺.", "ωB97M-V": 8.1, "PBE0-D3(BJ)": 6.3, "r²SCAN-D4": 6.3}], "agreement": {"margin": 0.5, "all methods": {"on_each_member's_sign": {"agree": 2, "disagree": 0}, "on_each_pair's_order": {"agree": 1, "disagree": 0}}, "PBE0-D3(BJ) against ωB97M-V": {"on_each_member's_sign": {"agree": 2, "disagree": 0}, "on_each_pair's_order": {"agree": 1, "disagree": 0}, "mean_difference": -2.0, "mean_absolute_difference_as_percent_of_the_mean_size": 42.6, "mean_absolute_difference_in_changes_between_members_as_percent_of_their_mean_size": 4.3}, "r²SCAN-D4 against ωB97M-V": {"on_each_member's_sign": {"agree": 2, "disagree": 0}, "on_each_pair's_order": {"agree": 1, "disagree": 0}, "mean_difference": -2.6, "mean_absolute_difference_as_percent_of_the_mean_size": 55.3, "mean_absolute_difference_in_changes_between_members_as_percent_of_their_mean_size": 17.0}}}, {"quantity": "pKa, with no outer waters", "methods_and_checks": ["Single points in def2-TZVPD and SMD water, with any CCSD(T) in a local approximation (DLPNO) and near its basis limit, on B3LYP-D4's structures and vibrations of the lowest forms that a learned potential proposed, at 25 °C. Each species' form was chosen by ωB97M-V, allowing for outer waters, and so needn't be its lowest without them, or in another method. Against 184 pKa values of complexes and oxoacids that were measured, or follow from measured constants, ωB97M-V's values with no outer waters were 3.7 powers of ten off on average (61% of their mean size), with a mean error of −1.6. The other methods' average misses were: PBE0-D3(BJ) 3.7, r²SCAN-D4 3.6, LC-ωPBE-D3(BJ) 3.8, CCSD(T) 4.3 (on 98). Between like-charged cases that differ only in the ion or the ligand, the 1583 changes were off by 91% of their measured mean size, and 87% of the 1256 of a power of ten or more had the right sign. Within one oxidation state, the 564 changes were off by 118% of their measured mean size, and 85% of the 363 of a power of ten or more had the right sign. The check of ωB97M-V, whose marks were 2 powers of ten, 50% and 85%, was missed. "], "members": [{"member": "1-hydroxyethane-1,1-diphosphonate", "note": "[Ce(C₂H₆O₇P₂)(OH)(H₂O)₅]⁺ ⇌ [Ce(C₂H₅O₇P₂)(OH)(H₂O)₄] + H₂O + H⁺.", "ωB97M-V": 0.7, "PBE0-D3(BJ)": 3.3, "r²SCAN-D4": 1.6, "LC-ωPBE-D3(BJ)": 3.0}, {"member": "citrate", "note": "[Ce(C₆H₅O₇)(H₂O)₅]⁺ ⇌ [Ce(C₆H₅O₇)(OH)(H₂O)₄] + H⁺.", "ωB97M-V": 1.2, "PBE0-D3(BJ)": 4.0, "r²SCAN-D4": 2.8, "LC-ωPBE-D3(BJ)": 3.9}], "agreement": {"margin": 0.5, "all methods": {"on_each_member's_sign": {"agree": 2, "disagree": 0}, "on_each_pair's_order": {"agree": 0, "disagree": 0, "too_close_to_tell": 1}}, "PBE0-D3(BJ) against ωB97M-V": {"on_each_member's_sign": {"agree": 2, "disagree": 0}, "on_each_pair's_order": {"agree": 0, "disagree": 0, "too_close_to_tell": 1}, "mean_difference": 2.7, "mean_absolute_difference_as_percent_of_the_mean_size": 284.2, "mean_absolute_difference_in_changes_between_members_as_percent_of_their_mean_size": null}, "r²SCAN-D4 against ωB97M-V": {"on_each_member's_sign": {"agree": 2, "disagree": 0}, "on_each_pair's_order": {"agree": 0, "disagree": 0, "too_close_to_tell": 1}, "mean_difference": 1.25, "mean_absolute_difference_as_percent_of_the_mean_size": 131.6, "mean_absolute_difference_in_changes_between_members_as_percent_of_their_mean_size": null}, "LC-ωPBE-D3(BJ) against ωB97M-V": {"on_each_member's_sign": {"agree": 2, "disagree": 0}, "on_each_pair's_order": {"agree": 0, "disagree": 0, "too_close_to_tell": 1}, "mean_difference": 2.5, "mean_absolute_difference_as_percent_of_the_mean_size": 263.2, "mean_absolute_difference_in_changes_between_members_as_percent_of_their_mean_size": null}}}]}